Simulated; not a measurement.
{"material": "amorphous SiO₂/largely crystalline HfO₂ with an oxide layer of 50% Ba and 50% Ca", "family": "dipole layers between amorphous silica and largely crystalline hafnia", "design": {"dopant": "Ca", "codopant": "Ba", "share": 50}, "added_cations_1e14_per_cm2": {"Ba": 3.63, "Ca": 3.63}, "method": "Learned potentials made this structure. NEP89 quenched the two films, and PET-MAD relaxed them, and then, with every mass set to 25 u, melted the middle of the stack at 5000 K, held it at 3200 K for 4.5 ps, cooled it to 1400 K in 9 ps and then to 100 K, and relaxed it. r²SCAN at 500 eV (PAW, Γ point, dipole correction) then relaxed it for up to 12 steps, towards 0.12 eV/Å. Atoms tagged 0 stayed where the potentials put them, and those tagged 2 moved as one body. The undoped stacks' and crystalline oxides' values were calculated beforehand in the DFT code, with the same PAW files. A threshold shift is the vacuum step of a blank, which is the same stack with a layer of HfO₂, less this stack's.", "check_against_measurements": "This method missed its check: for six elements, differences between mean shifts were 0.32 V off, where 0.25 was allowed and predicting no change gives 0.44. That supports a large change's direction, and not its size. The other quantities are unchecked. No measured shift was compared for Ba. No measured shift was compared for Ca.", "limits": "There is no silicon channel, gate metal or fixed charge, and the layer was put at the interface by hand. The potentials have no explicit long-range electrostatics. PET-MAD's energies favour large dipoles more than r²SCAN's do, so it probably exaggerates differences between layers. The slab's free faces can set its gap. The melt's height is fixed by an assumed volume for each oxide, which the added thickness mostly repeats.", "note": "This is one small glass. Its step scatters from glass to glass by 0.6 to 1.2 V, depending on the layer, so only the mean of many is a prediction. A state's shares are as the DFT code divides it among the atoms, and another division would give other shares.", "zero_of_the_shifts": "The blank only adds HfO₂ to HfO₂, which should shift nothing, yet its vacuum step lies 0.26 ± 0.05 V from that of the stack with no layer, for an unknown cause. So the zero of these shifts is unsure by about that much, and those from the blank were mostly more negative than the measured ones.", "threshold_shift_of_all_cells_V": {"mean": -1.093, "standard_error": 0.077, "cells": 128, "mean_from_the_stack_with_no_layer": -0.828}, "r2SCAN": {"vacuum_step_hafnia_less_silica_eV": -0.154, "slab_gap_eV": 4.156, "highest_filled_state_shares": {"O": 0.96, "Si": 0.0, "Hf": 0.04, "Ba": 0.0, "Ca": 0.0}, "lowest_empty_state_shares": {"O": 0.62, "Si": 0.13, "Hf": 0.13, "Ba": 0.06, "Ca": 0.06}, "threshold_shift_V": -1.675, "largest_force_left_eV_per_angstrom": 0.099, "dopants": {"Ba": {"effective_coordination_number": 5.51, "oxygen_bond_angstrom": 2.685, "share_of_its_oxygens_on_Si": 0.67, "share_of_its_oxygens_on_Hf": 0.48}, "Ca": {"effective_coordination_number": 4.91, "oxygen_bond_angstrom": 2.356, "share_of_its_oxygens_on_Si": 0.39, "share_of_its_oxygens_on_Hf": 0.7}}, "Si_O_Si_bridges": 41, "oxygens_on_one_Si": 14, "O_O_bonds": 0}, "structure_from_the_learned_potentials": {"cell_angstrom": [10.5, 10.5, 29.0], "elements": "O O Si O O Si O O O O Si Si O Si O O Si Si Si O Si O O O Si Si O O O O Si Si O O O O Si O O O O O Si O Si Si O Si O O O O Si O O O O O O O O Si O Si Si Si O O Si O O O O O Hf O O O O O O Hf Hf Hf Hf O Hf Hf O O O O O O O Hf O Hf O O O O O O Hf O Hf Hf O O Hf O Hf O O O O O Hf Hf Hf O O Hf O O O Hf O O O Hf Hf O O Hf O O O O Hf Hf O O Ba O Ca O Ca O Ba Ba O Ca Ba O O Ca O O", "tags": "1001110011011110011100101001010001101000000101000011000101100111111101012112212121111221111122222121122112221122212211111111222211122122121122221111111111111111", "positions_angstrom": [[1.884, 4.686, 12.084], [4.109, 6.675, 7.326], [1.584, 4.051, 7.849], [9.19, 0.202, 11.597], [8.988, 5.812, 13.023], [0.754, 4.47, 10.875], [2.352, 7.379, 5.573], [8.678, 5.124, 7.466], [4.18, 1.807, 10.227], [8.254, 3.764, 9.427], [1.629, 8.667, 6.293], [8.994, 6.298, 11.525], [1.541, 9.521, 12.714], [1.577, 9.05, 9.433], [7.021, 9.986, 12.795], [1.655, 8.47, 7.92], [7.398, 9.168, 8.382], [2.422, 8.29, 12.184], [7.72, 0.815, 12.049], [3.416, 5.225, 14.19], [3.836, 0.393, 6.151], [2.869, 3.189, 7.381], [6.009, 0.264, 15.091], [0.127, 3.354, 7.685], [1.978, 5.474, 13.5], [7.943, 5.652, 6.102], [7.91, 9.407, 5.282], [0.011, 9.393, 9.739], [6.96, 10.434, 7.462], [2.12, 8.027, 10.563], [5.672, 6.67, 7.746], [6.789, 10.482, 5.841], [5.194, 10.15, 5.601], [2.309, 0.016, 9.625], [1.338, 4.97, 18.715], [5.534, 3.272, 6.508], [9.259, 9.331, 10.709], [0.074, 8.82, 5.806], [6.182, 8.06, 8.442], [6.534, 6.389, 6.415], [7.602, 4.289, 5.23], [2.514, 9.981, 5.899], [3.943, 3.288, 6.152], [4.832, 9.773, 9.898], [9.007, 8.393, 6.008], [7.158, 9.744, 14.471], [3.984, 0.674, 7.756], [2.973, 6.073, 6.32], [8.116, 2.613, 7.133], [3.692, 1.853, 5.397], [10.282, 5.777, 10.665], [1.621, 4.254, 9.495], [9.042, 3.619, 7.981], [3.614, 4.779, 5.498], [7.008, 1.477, 5.197], [4.001, 8.28, 12.45], [8.846, 6.849, 5.455], [10.427, 3.229, 11.45], [5.109, 2.216, 12.705], [8.65, 8.45, 7.606], [5.913, 5.393, 8.714], [3.919, 0.412, 9.35], [6.738, 1.246, 10.833], [5.48, 2.276, 11.137], [4.173, 4.696, 15.586], [6.953, 4.715, 9.833], [7.569, 5.993, 10.7], [5.976, 3.776, 10.716], [7.038, 2.917, 5.967], [7.834, 9.393, 9.906], [1.665, 5.462, 7.071], [4.69, 3.173, 15.323], [0.498, 6.008, 23.797], [7.778, 3.882, 18.914], [3.261, 4.071, 18.922], [8.138, 7.749, 21.788], [5.418, 0.754, 21.983], [0.098, 1.971, 14.702], [8.182, 2.497, 23.742], [4.128, 9.467, 20.212], [0.492, 2.508, 23.802], [4.806, 7.778, 19.348], [0.966, 5.533, 16.696], [9.711, 4.077, 18.912], [6.211, 2.175, 14.498], [0.491, 9.51, 23.803], [6.89, 4.248, 23.37], [8.346, 7.787, 19.634], [6.67, 9.05, 19.748], [4.387, 2.701, 20.19], [7.808, 2.043, 13.059], [2.641, 2.3, 18.407], [8.138, 4.246, 21.784], [8.182, 9.494, 23.748], [5.417, 4.253, 21.98], [1.64, 7.759, 23.374], [0.168, 0.756, 21.986], [3.588, 0.848, 19.536], [2.888, 7.765, 21.787], [10.246, 2.534, 17.602], [9.601, 9.423, 20.03], [8.138, 0.745, 21.79], [5.417, 7.757, 21.982], [5.084, 4.308, 18.22], [6.69, 9.905, 18.008], [0.165, 7.758, 21.987], [4.302, 2.504, 22.269], [6.888, 7.749, 23.372], [7.822, 2.714, 15.514], [8.585, 10.308, 14.953], [1.638, 0.758, 23.377], [8.187, 5.993, 23.743], [9.553, 2.503, 22.271], [0.145, 10.438, 17.052], [5.741, 2.502, 23.797], [2.934, 9.51, 23.747], [5.072, 0.552, 18.264], [9.92, 2.41, 20.118], [6.198, 4.516, 19.788], [1.698, 9.124, 17.534], [9.316, 1.424, 16.116], [1.666, 10.467, 19.133], [2.92, 4.595, 16.685], [10.139, 0.686, 19.025], [2.889, 4.256, 21.784], [2.939, 6.008, 23.738], [2.936, 2.512, 23.745], [9.555, 6.002, 22.271], [2.847, 7.756, 18.567], [5.476, 8.234, 17.524], [6.668, 6.43, 19.429], [9.551, 9.505, 22.274], [6.887, 0.748, 23.374], [2.864, 9.834, 16.259], [5.745, 6.002, 23.794], [4.306, 6.005, 22.265], [9.607, 6.113, 20.047], [0.167, 4.253, 21.986], [9.606, 5.224, 17.131], [0.976, 7.461, 16.486], [1.643, 4.256, 23.372], [4.301, 9.506, 22.272], [5.74, 9.502, 23.8], [2.888, 0.762, 21.79], [1.599, 1.403, 11.988], [5.292, 5.772, 15.833], [7.105, 6.516, 16.825], [4.159, 5.876, 20.129], [1.543, 6.822, 20.132], [8.306, 0.65, 17.971], [4.29, 8.076, 15.113], [10.05, 8.173, 14.358], [6.959, 8.208, 14.803], [9.449, 3.641, 13.657], [2.335, 1.773, 15.992], [1.788, 7.049, 13.13], [8.218, 8.243, 17.737], [5.816, 8.492, 11.225], [0.861, 5.092, 14.633], [9.134, 7.974, 11.587]]}, "structure_after_r2SCAN": {"cell_angstrom": [10.5, 10.5, 29.0], "elements": "O O Si O O Si O O O O Si Si O Si O O Si Si Si O Si O O O Si Si O O O O Si Si O O O O Si O O O O O Si O Si Si O Si O O O O Si O O O O O O O O Si O Si Si Si O O Si O O O O O Hf O O O O O O Hf Hf Hf Hf O Hf Hf O O O O O O O Hf O Hf O O O O O O Hf O Hf Hf O O Hf O Hf O O O O O Hf Hf Hf O O Hf O O O Hf O O O Hf Hf O O Hf O O O O Hf Hf O O Ba O Ca O Ca O Ba Ba O Ca Ba O O Ca O O", "tags": "1001110011011110011100101001010001101000000101000011000101100111111101012112212121111221111122222121122112221122212211111111222211122122121122221111111111111111", "positions_angstrom": [[2.049, 4.746, 11.925], [4.109, 6.675, 7.326], [1.584, 4.051, 7.849], [9.273, 0.337, 11.424], [9.096, 5.836, 12.966], [0.825, 4.527, 10.836], [2.352, 7.379, 5.573], [8.678, 5.124, 7.466], [4.227, 1.857, 10.147], [8.251, 3.778, 9.42], [1.629, 8.667, 6.293], [9.062, 6.348, 11.473], [1.324, 9.442, 12.587], [1.62, 9.036, 9.436], [7.049, 10.283, 12.551], [1.655, 8.47, 7.92], [7.398, 9.168, 8.382], [2.386, 8.328, 12.15], [7.827, 1.039, 11.801], [3.687, 5.194, 13.96], [3.836, 0.393, 6.151], [2.869, 3.189, 7.381], [6.204, 0.225, 14.993], [0.127, 3.354, 7.685], [2.206, 5.454, 13.36], [7.943, 5.652, 6.102], [7.91, 9.407, 5.282], [0.059, 9.408, 9.695], [6.96, 10.434, 7.462], [2.152, 7.976, 10.533], [5.672, 6.67, 7.746], [6.789, 10.482, 5.841], [5.194, 10.15, 5.601], [2.403, -0.031, 9.651], [1.585, 4.932, 18.476], [5.534, 3.272, 6.508], [9.315, 9.377, 10.675], [0.074, 8.82, 5.806], [6.182, 8.06, 8.442], [6.534, 6.389, 6.415], [7.602, 4.289, 5.23], [2.514, 9.981, 5.899], [3.943, 3.288, 6.152], [4.989, 9.844, 9.882], [9.007, 8.393, 6.008], [7.265, 9.789, 14.132], [3.984, 0.674, 7.756], [2.973, 6.073, 6.32], [8.116, 2.613, 7.133], [3.692, 1.853, 5.397], [10.352, 5.833, 10.608], [1.655, 4.263, 9.458], [9.042, 3.619, 7.981], [3.614, 4.779, 5.498], [7.008, 1.477, 5.197], [3.945, 8.553, 12.426], [8.846, 6.849, 5.455], [10.498, 3.31, 11.448], [5.221, 2.145, 12.602], [8.65, 8.45, 7.606], [5.913, 5.393, 8.714], [3.99, 0.418, 9.354], [6.855, 1.462, 10.584], [5.527, 2.341, 11.033], [4.48, 4.668, 15.336], [6.973, 4.759, 9.834], [7.642, 6.029, 10.659], [5.955, 3.889, 10.738], [7.038, 2.917, 5.967], [7.877, 9.407, 9.887], [1.665, 5.462, 7.071], [4.87, 3.102, 15.171], [0.684, 6.02, 23.516], [8.049, 4.048, 18.577], [3.583, 4.134, 18.636], [8.325, 7.762, 21.507], [5.604, 0.766, 21.702], [0.267, 1.913, 14.457], [8.369, 2.51, 23.462], [4.347, 9.494, 19.936], [0.679, 2.52, 23.521], [5.021, 7.777, 19.122], [1.252, 5.521, 16.482], [10.008, 4.06, 18.657], [6.392, 2.132, 14.337], [0.677, 9.523, 23.522], [7.077, 4.261, 23.089], [8.552, 7.78, 19.34], [6.886, 9.048, 19.414], [4.692, 2.738, 19.896], [7.934, 2.241, 12.842], [2.938, 2.366, 18.127], [8.325, 4.259, 21.504], [8.369, 9.506, 23.468], [5.604, 4.266, 21.699], [1.827, 7.772, 23.093], [0.354, 0.768, 21.705], [3.835, 0.872, 19.248], [3.075, 7.777, 21.506], [10.454, 2.436, 17.363], [9.816, 9.396, 19.742], [8.325, 0.758, 21.509], [5.604, 7.769, 21.701], [5.45, 4.404, 17.982], [6.856, 9.831, 17.645], [0.352, 7.771, 21.706], [4.489, 2.517, 21.988], [7.075, 7.762, 23.092], [8.012, 2.654, 15.357], [8.712, 10.254, 14.67], [1.825, 0.771, 23.096], [8.374, 6.006, 23.462], [9.74, 2.515, 21.99], [0.326, 10.356, 16.762], [5.928, 2.514, 23.516], [3.12, 9.522, 23.466], [5.284, 0.517, 17.955], [10.065, 2.398, 19.844], [6.49, 4.45, 19.637], [1.924, 9.126, 17.258], [9.504, 1.328, 15.876], [1.898, 10.547, 18.804], [3.273, 4.727, 16.486], [10.337, 0.662, 18.758], [3.076, 4.269, 21.503], [3.125, 6.021, 23.457], [3.122, 2.524, 23.465], [9.742, 6.015, 21.99], [3.048, 7.786, 18.338], [5.656, 8.137, 17.286], [6.857, 6.397, 19.334], [9.738, 9.518, 21.994], [7.074, 0.761, 23.093], [3.082, 9.825, 15.977], [5.932, 6.015, 23.513], [4.492, 6.018, 21.984], [9.837, 6.106, 19.754], [0.354, 4.266, 21.705], [9.895, 5.121, 16.834], [1.216, 7.431, 16.28], [1.83, 4.268, 23.091], [4.488, 9.518, 21.992], [5.927, 9.514, 23.52], [3.075, 0.775, 21.51], [1.512, 1.356, 12.009], [5.713, 5.637, 15.455], [7.32, 5.898, 16.945], [4.309, 5.876, 19.855], [1.748, 6.824, 19.874], [8.507, 0.538, 17.685], [4.523, 7.957, 14.95], [10.013, 8.016, 14.364], [6.982, 8.243, 14.102], [9.573, 3.706, 13.627], [2.518, 1.762, 15.773], [1.95, 7.037, 13.12], [8.374, 8.017, 17.414], [5.855, 8.584, 11.344], [1.14, 4.954, 14.483], [9.186, 8.023, 11.558]]}, "run_times": ["melt and quench of 2 cells with the learned potential PET-MAD, 64 runs (160 atoms): 1,966 to 6,242 s each on 4 vCPUs (AMD EPYC, Intel Xeon).", "r²SCAN relaxation, 128 runs (160 atoms): 118 to 1,112 s each on 16 vCPUs (AMD EPYC, Intel Xeon).", "HSE06 single point, 4 runs (160 atoms): 519 to 1,405 s each on 16 vCPUs (AMD EPYC, Intel Xeon)."]}